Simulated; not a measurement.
{"formula": "Al(OH)2Cl·2H2O", "space_group": "C2/c", "property": "band gap under pressure", "method": {"name": "r²SCAN+rVV10, from cells of slightly less and more volume with the shape and atoms relaxed, at 0 K", "program": "dft", "known_error": "In our tests of r²SCAN on nine mostly stiff crystals without moments, the gap's dE/d ln V was on average 1.0 eV from the measured one and its dE/dP 7 meV per GPa, though a soft crystal's error per GPa can be many times that."}, "notes": ["Its molecules, chains or layers are only weakly bound to one another, so the modulus, and any slope per GPa, is rough.", "The remaining notes are on the crystal's structure and ground state.", "The gap in r²SCAN+rVV10 is typically 20 to 30% too narrow, by our tests."], "caution": "Some of these results are doubtful; see the notes after them.", "structure": {"cell": {"a": 8.731, "b": 13.146, "c": 5.123, "beta": 124.44}, "sites": [["Al", "4e", 0, 0.0506, 0.25], ["O", "8f", 0.1399, 0.0399, 0.6851], ["O", "8f", 0.1503, 0.1642, 0.2705], ["H", "8f", 0.0906, 0.2166, 0.1055], ["H", "8f", 0.2492, 0.0769, 0.8429], ["H", "8f", 0.268, 0.1502, 0.2961], ["Cl", "4e", 0, 0.6648, 0.25]], "relaxed_in": "r²SCAN+rVV10", "starting_structure": "a measured one from the Crystallography Open Database"}, "values": {"gap_slope_with_pressure_meV_per_GPa": 15.8, "gap_slope_with_log_volume_eV": -0.52, "least_direct_gap_slope_with_log_volume_eV": -1.29, "hydrostatic_bulk_modulus_GPa": 32.8}, "ground_state": {"method": "r²SCAN+rVV10", "program": "dft", "energy_above_hull_meV_per_atom": 8, "band_gap_eV": 5.79, "magnetic_order": "none"}, "notes_on_the_results": {"notes": ["With 2% less and more volume (steps of 0.02 in ln V), and the shape and atoms relaxed, the pressure changes by +0.70 and −0.61 GPa, which is a bulk modulus of 32.8 GPa. Each 1% of volume changes a by 0.20%, b by 0.55% and c by 0.15%, and the angles too.", "The r²SCAN+rVV10 gap changes by +10 meV when squeezed and by −10 meV when stretched, so dE/d ln V is −0.52 eV and dE/dP is 15.8 meV per GPa.", "The least direct gap changes by +27 meV when squeezed and by −25 meV when stretched, so its dE/d ln V is −1.29 eV and its dE/dP is 39.3 meV per GPa.", "Its elastic constants didn't settle whether the structure is mechanically stable, and these results are for it with its symmetry kept.", "A slope of under 1 eV in the volume is within the method's error, so even its sign is unsure."]}, "run_times": {"this_property": ["r²SCAN+rVV10 relaxation in a fixed cell, 9 runs (24 atoms, 160 k-points): from 9 s (2 steps) to 25 s (6 steps) on 16 vCPUs (AMD EPYC), summing to 2.3 min.", "r²SCAN+rVV10 single point with band energies, 3 runs (24 atoms, 45 k-points, bands at 43 k-points): 8 to 11 s each on 16 vCPUs (AMD EPYC), summing to 30 s.", "Together these used 45 vCPU-minutes."]}}